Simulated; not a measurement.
{"material": "amorphous SiO₂/largely crystalline HfO₂ with an oxide layer of 75% Pr and 25% Sr", "family": "dipole layers between amorphous silica and largely crystalline hafnia", "design": {"dopant": "Sr", "codopant": "Pr", "share": 75}, "added_cations_1e14_per_cm2": {"Pr": 5.44, "Sr": 1.81}, "method": "Learned potentials made this structure. NEP89 quenched the two films, and PET-MAD relaxed them, and then, with every mass set to 25 u, melted the middle of the stack at 5000 K, held it at 3200 K for 4.5 ps, cooled it to 1400 K in 9 ps and then to 100 K, and relaxed it. r²SCAN in our DFT code at 500 eV (PAW, Γ point, dipole correction) then relaxed it for up to 12 steps, towards 0.12 eV/Å. Atoms tagged 0 stayed where the potentials put them, and those tagged 2 moved as one body. The undoped stacks' and crystalline oxides' values were calculated beforehand in our DFT code, with the same PAW files. A threshold shift is the vacuum step of a blank, which is the same stack with a layer of HfO₂, less this stack's. The learned potential is poor for open 4f shells, so it melted La in place of Pr, and only the DFT relaxation tells the two apart. There Pr is trivalent, with its 4f electrons held in the core, so their levels are left out of the gap.", "check_against_measurements": "This method missed its check: for six elements, differences between mean shifts were 0.32 V off, where 0.25 was allowed and predicting no change gives 0.44. That supports a large change's direction, and not its size. The other quantities are unchecked. No measured shift was compared for Pr. Measured with Sr alone, in other stacks: the most negative of five caps of unknown dose (Kirsch et al., Applied Physics Letters, 2008), whose shifts were 0.25 to 0.6 V in size (Sivasubramani et al., VLSI Symposium 2007).", "limits": "There is no silicon channel, gate metal or fixed charge, and the layer was put at the interface by hand. The potentials have no explicit long-range electrostatics. PET-MAD's energies favour large dipoles more than r²SCAN's do, so it probably exaggerates differences between layers. The slab's free faces can set its gap. The melt's height is fixed by an assumed volume for each oxide, which the added thickness mostly repeats.", "note": "This is one small glass. Its step scatters from glass to glass by 0.6 to 1.2 V, depending on the layer, so only the mean of many is a prediction. A state's shares are as our DFT code divides it among the atoms, and another division would give other shares.", "caution": "Some of these results are doubtful; see the notes after them.", "zero_of_the_shifts": "The blank only adds HfO₂ to HfO₂, which should shift nothing, yet its vacuum step lies 0.26 ± 0.05 V from that of the stack with no layer, for an unknown cause. So the zero of these shifts is unsure by about that much, and those from the blank were mostly more negative than the measured ones.", "threshold_shift_of_all_cells_V": {"mean": -0.801, "standard_error": 0.067, "cells": 128, "mean_from_the_stack_with_no_layer": -0.536}, "r2SCAN": {"vacuum_step_hafnia_less_silica_eV": -0.052, "slab_gap_eV": 3.949, "highest_filled_state_shares": {"Si": 0.0, "O": 0.95, "Hf": 0.04, "Pr": 0.0, "Sr": 0.0}, "lowest_empty_state_shares": {"Si": 0.12, "O": 0.63, "Hf": 0.01, "Pr": 0.23, "Sr": 0.01}, "threshold_shift_V": -1.86, "largest_force_left_eV_per_angstrom": 0.112, "dopants": {"Pr": {"effective_coordination_number": 5.2, "oxygen_bond_angstrom": 2.388, "share_of_its_oxygens_on_Si": 0.31, "share_of_its_oxygens_on_Hf": 0.69}, "Sr": {"effective_coordination_number": 5.74, "oxygen_bond_angstrom": 2.568, "share_of_its_oxygens_on_Si": 0.36, "share_of_its_oxygens_on_Hf": 0.64}}, "Si_O_Si_bridges": 43, "oxygens_on_one_Si": 10, "O_O_bonds": 0}, "structure_from_the_learned_potentials": {"cell_angstrom": [10.5, 10.5, 30.0], "elements": "Si Si O O O O Si Si O Si Si Si O O Si O O O O O Si Si Si O Si Si O O Si Si O Si O O O O O Si Si O O O O O O O O O O O Si O Si O O O Si O O O Si O O O O O O O O Si Si O O O O O O O O Hf Hf O Hf Hf O O Hf O O Hf Hf O O O Hf O O O O O O O Hf O O Hf Hf Hf Hf O O Hf Hf O O O Hf Hf O O O O O O Hf O O Hf Hf O O O O Hf O O Hf O O O Hf O Hf O Pr Sr O O O O Pr O O Pr Pr Pr O O O Sr Pr O O", "tags": "0101000101110111110101010110000011101111000110111011010110100001100110101222221122222221122112121212111111122221122122211121221212122111112211111111111111111111111", "positions_angstrom": [[0.085, 1.847, 6.563], [1.073, 8.193, 9.59], [5.733, 1.923, 9.225], [9.548, 3.94, 14.961], [9.48, 2.924, 5.932], [9.494, 8.159, 6.503], [8.336, 3.964, 6.559], [9.305, 9.512, 12.145], [6.788, 7.422, 6.273], [4.835, 3.978, 14.716], [6.868, 1.307, 10.14], [6.808, 8.719, 13.469], [6.843, 3.628, 5.984], [1.617, 1.379, 11.309], [5.124, 9.427, 10.928], [3.484, 4.696, 14.157], [7.923, 6.284, 10.863], [10.389, 8.601, 12.956], [8.656, 5.58, 6.454], [8.738, 8.757, 10.824], [0.212, 9.227, 6.854], [0.07, 1.882, 11.549], [4.4, 2.756, 8.83], [6.277, 8.889, 14.958], [8.275, 7.118, 6.935], [8.792, 7.347, 10.024], [9.753, 0.482, 11.669], [4.267, 8.167, 5.492], [3.259, 9.254, 6.242], [3.869, 7.798, 8.61], [1.657, 8.867, 6.13], [5.261, 3.991, 6.245], [7.759, 2.353, 14.006], [0.152, 4.268, 18.725], [1.52, 9.198, 10.773], [4.216, 2.88, 5.62], [5.546, 8.871, 12.412], [6.87, 3.037, 12.836], [9.426, 2.511, 14.238], [3.735, 3.414, 10.147], [1.594, 2.156, 6.014], [10.28, 0.24, 6.367], [2.362, 7.375, 9.038], [4.736, 8.17, 9.954], [2.114, 10.014, 13.138], [8.092, 7.309, 8.555], [8.297, 1.479, 9.425], [5.318, 3.197, 13.302], [7.501, 4.502, 12.587], [3.715, 9.208, 7.812], [6.973, 5.967, 12.147], [6.399, 10.264, 10.394], [5.203, 6.975, 6.171], [5.004, 2.994, 15.974], [8.313, 3.641, 8.139], [2.396, 7.366, 13.171], [1.43, 8.575, 13.636], [0.012, 2.103, 8.164], [10.422, 7.084, 9.947], [4.516, 6.73, 7.61], [3.172, 1.799, 6.291], [5.078, 5.465, 5.545], [3.427, 1.845, 7.902], [10.369, 2.695, 12.909], [10.076, 3.007, 10.449], [3.462, 0.288, 5.734], [4.916, 3.97, 7.857], [8.046, 9.708, 13.163], [6.926, 2.095, 11.549], [9.313, 2.744, 9.033], [2.279, 10.404, 11.568], [0.502, 9.185, 8.472], [2.842, 2.62, 20.526], [4.312, 4.276, 22.696], [1.836, 2.521, 24.453], [4.645, 6.026, 24.507], [9.894, 2.519, 24.508], [1.836, 6.023, 24.454], [2.959, 7.622, 19.008], [9.377, 6.01, 19.177], [3.202, 9.523, 22.98], [7.085, 9.524, 24.452], [5.79, 7.772, 24.082], [0.538, 4.268, 24.083], [4.312, 0.774, 22.696], [1.784, 7.774, 22.495], [0.537, 7.77, 24.082], [2.715, 5.01, 18.451], [5.665, 7.455, 18.736], [0.54, 0.769, 24.083], [8.453, 9.522, 22.98], [8.095, 4.279, 19.078], [3.599, 7.478, 16.494], [9.564, 0.77, 22.695], [0.194, 3.958, 16.632], [7.035, 7.769, 22.495], [1.686, 2.757, 16.664], [1.836, 9.521, 24.453], [0.11, 0.834, 18.825], [7.086, 6.025, 24.455], [8.106, 0.764, 18.894], [0.386, 9.41, 20.369], [6.655, 4.175, 20.474], [5.474, 4.511, 18.625], [2.853, 9.563, 20.858], [1.586, 7.826, 20.451], [1.553, 4.276, 20.365], [3.201, 6.025, 22.981], [5.787, 0.772, 24.083], [4.644, 9.522, 24.507], [7.082, 2.521, 24.452], [2.054, 6.625, 17.367], [9.342, 9.62, 19.078], [9.895, 6.02, 24.505], [1.785, 4.272, 22.497], [8.909, 5.776, 17.11], [8.451, 2.519, 22.981], [8.452, 6.02, 22.98], [4.642, 2.526, 24.508], [8.175, 9.524, 20.836], [2.696, 0.576, 18.541], [0.429, 7.467, 18.273], [9.562, 4.268, 22.696], [8.101, 2.478, 20.868], [3.202, 2.524, 22.98], [7.034, 0.772, 22.496], [0.375, 2.582, 20.64], [5.787, 4.274, 24.084], [9.38, 2.478, 19.252], [7.032, 4.274, 22.497], [8.203, 6.082, 20.862], [1.785, 0.774, 22.495], [9.563, 7.771, 22.693], [6.871, 7.8, 20.395], [8.351, 7.793, 18.953], [5.675, 5.981, 20.856], [6.628, 0.817, 20.299], [9.78, 1.172, 15.003], [4.313, 7.774, 22.694], [9.894, 9.52, 24.507], [1.638, 0.771, 20.277], [2.964, 5.9, 20.899], [4.38, 6.06, 19.364], [5.685, 9.532, 20.354], [9.596, 7.573, 15.904], [0.964, 0.433, 16.502], [0.425, 6.086, 20.535], [1.155, 8.645, 15.23], [5.569, 2.514, 20.417], [7.309, 7.151, 13.258], [4.407, 7.107, 14.491], [5.833, 5.242, 15.05], [5.362, 5.916, 11.964], [3.923, 2.598, 18.168], [7.2, 4.299, 16.836], [4.395, 9.437, 18.412], [0.896, 5.788, 16.029], [9.033, 2.73, 17.219], [9.311, 9.511, 17.007], [7.658, 0.625, 16.296], [3.423, 4.786, 11.826], [5.602, 0.887, 18.256], [3.835, 10.407, 11.116]]}, "structure_after_r2SCAN": {"cell_angstrom": [10.5, 10.5, 30.0], "elements": "Si Si O O O O Si Si O Si Si Si O O Si O O O O O Si Si Si O Si Si O O Si Si O Si O O O O O Si Si O O O O O O O O O O O Si O Si O O O Si O O O Si O O O O O O O O Si Si O O O O O O O O Hf Hf O Hf Hf O O Hf O O Hf Hf O O O Hf O O O O O O O Hf O O Hf Hf Hf Hf O O Hf Hf O O O Hf Hf O O O O O O Hf O O Hf Hf O O O O Hf O O Hf O O O Hf O Hf O Pr Sr O O O O Pr O O Pr Pr Pr O O O Sr Pr O O", "tags": "0101000101110111110101010110000011101111000110111011010110100001100110101222221122222221122112121212111111122221122122211121221212122111112211111111111111111111111", "positions_angstrom": [[0.085, 1.847, 6.563], [1.066, 8.172, 9.58], [5.733, 1.923, 9.225], [9.526, 3.784, 14.961], [9.48, 2.924, 5.932], [9.494, 8.159, 6.503], [8.336, 3.964, 6.559], [9.306, 9.415, 12.132], [6.788, 7.422, 6.273], [4.848, 3.934, 14.757], [6.86, 1.269, 10.123], [6.843, 8.578, 13.426], [6.843, 3.628, 5.984], [1.606, 1.301, 11.311], [5.148, 9.38, 10.916], [3.503, 4.675, 14.23], [7.98, 6.126, 10.806], [10.419, 8.485, 12.879], [8.656, 5.58, 6.454], [8.695, 8.655, 10.833], [0.212, 9.227, 6.854], [0.048, 1.777, 11.535], [4.4, 2.756, 8.83], [6.261, 8.684, 14.901], [8.275, 7.118, 6.935], [8.795, 7.267, 10.018], [9.739, 0.37, 11.602], [4.267, 8.167, 5.492], [3.259, 9.254, 6.242], [3.869, 7.798, 8.61], [1.657, 8.867, 6.13], [5.261, 3.991, 6.245], [7.707, 2.222, 14.018], [0.071, 4.124, 18.735], [1.524, 9.147, 10.769], [4.216, 2.88, 5.62], [5.597, 8.778, 12.367], [6.848, 2.939, 12.849], [9.376, 2.352, 14.254], [3.72, 3.404, 10.128], [1.594, 2.156, 6.014], [10.28, 0.24, 6.367], [2.362, 7.375, 9.038], [4.753, 8.133, 9.934], [2.116, 9.922, 13.14], [8.092, 7.309, 8.555], [8.286, 1.478, 9.401], [5.299, 3.159, 13.32], [7.521, 4.381, 12.572], [3.715, 9.208, 7.812], [7.034, 5.851, 12.109], [6.398, 10.22, 10.33], [5.203, 6.975, 6.171], [4.985, 2.93, 16.002], [8.313, 3.641, 8.139], [2.446, 7.285, 13.152], [1.436, 8.47, 13.605], [0.012, 2.103, 8.164], [10.426, 7.043, 9.9], [4.516, 6.73, 7.61], [3.172, 1.799, 6.291], [5.078, 5.465, 5.545], [3.427, 1.845, 7.902], [10.304, 2.533, 12.914], [10.07, 2.947, 10.459], [3.462, 0.288, 5.734], [4.916, 3.97, 7.857], [8.068, 9.6, 13.177], [6.883, 1.998, 11.562], [9.313, 2.744, 9.033], [2.289, 10.337, 11.578], [0.502, 9.185, 8.472], [2.747, 2.493, 20.513], [4.195, 4.146, 22.717], [1.718, 2.391, 24.474], [4.527, 5.896, 24.528], [9.777, 2.389, 24.529], [1.718, 5.893, 24.475], [2.85, 7.444, 19.042], [9.29, 5.88, 19.174], [3.084, 9.393, 23.001], [6.967, 9.394, 24.473], [5.672, 7.642, 24.103], [0.421, 4.138, 24.104], [4.195, 0.644, 22.718], [1.667, 7.644, 22.516], [0.42, 7.639, 24.103], [2.664, 4.843, 18.462], [5.573, 7.328, 18.795], [0.423, 0.639, 24.104], [8.335, 9.392, 23.001], [8.025, 4.152, 19.112], [3.534, 7.398, 16.54], [9.447, 0.64, 22.716], [0.134, 3.816, 16.648], [6.917, 7.639, 22.516], [1.622, 2.614, 16.689], [1.718, 9.391, 24.474], [0.02, 0.722, 18.845], [6.969, 5.894, 24.476], [8.021, 0.647, 18.91], [0.303, 9.267, 20.356], [6.571, 4.039, 20.496], [5.418, 4.377, 18.642], [2.768, 9.434, 20.846], [1.493, 7.686, 20.486], [1.468, 4.141, 20.377], [3.084, 5.895, 23.002], [5.67, 0.642, 24.104], [4.526, 9.392, 24.528], [6.965, 2.391, 24.473], [2.013, 6.468, 17.385], [9.246, 9.505, 19.098], [9.778, 5.89, 24.526], [1.667, 4.142, 22.518], [8.827, 5.648, 17.112], [8.334, 2.389, 23.002], [8.334, 5.89, 23.001], [4.524, 2.396, 24.53], [8.084, 9.406, 20.853], [2.591, 0.472, 18.563], [0.343, 7.316, 18.202], [9.445, 4.138, 22.718], [7.996, 2.346, 20.885], [3.084, 2.394, 23.001], [6.917, 0.641, 22.517], [0.267, 2.467, 20.674], [5.669, 4.143, 24.105], [9.289, 2.358, 19.274], [6.915, 4.144, 22.518], [8.112, 5.947, 20.871], [1.667, 0.644, 22.516], [9.446, 7.641, 22.714], [6.795, 7.662, 20.422], [8.28, 7.666, 18.981], [5.584, 5.838, 20.9], [6.546, 0.689, 20.321], [9.727, 1.018, 15.018], [4.196, 7.644, 22.715], [9.777, 9.39, 24.528], [1.536, 0.658, 20.285], [2.868, 5.761, 20.924], [4.313, 5.91, 19.404], [5.606, 9.408, 20.44], [9.604, 7.447, 15.964], [0.916, 0.282, 16.525], [0.339, 5.963, 20.518], [1.12, 8.515, 15.187], [5.472, 2.379, 20.405], [7.404, 7.041, 13.189], [4.42, 7.052, 14.562], [5.856, 5.189, 15.081], [5.429, 5.855, 11.933], [3.864, 2.455, 18.186], [7.132, 4.162, 16.9], [4.242, 9.32, 18.616], [0.851, 5.632, 16.047], [8.922, 2.599, 17.223], [9.237, 9.399, 17.039], [7.576, 0.494, 16.351], [3.486, 4.764, 11.897], [5.52, 0.73, 18.247], [3.849, 10.342, 11.132]]}, "notes_on_the_results": {"known_limit": "Where our DFT code holds a lanthanide's 4f shell in the core, it uses pslibrary's PAW files with an added f projector. That projector was set by agreement with VASP, so a repeat in VASP isn't wholly independent. "}, "run_times": ["melt and quench of 2 cells with the learned potential PET-MAD, 64 runs (163 atoms): 2,326 to 5,967 s each on 4 vCPUs (AMD EPYC, Intel Xeon).", "r²SCAN relaxation in our DFT code, 128 runs (163 atoms): 181 to 1,067 s each on 16 vCPUs (AMD EPYC, Intel Xeon).", "HSE06 single point in our DFT code, 4 runs (163 atoms): 485 to 1,467 s each on 16 vCPUs (AMD EPYC, Intel Xeon)."]}